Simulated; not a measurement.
{"formula": "SrMo2O4(AsO4)2", "space_group": "P2_1/c", "property": "electric field gradients and quadrupole couplings", "method": {"name": "r²SCAN", "program": "dft", "known_error": "In our tests on 74 crystals, 83 quadrupole couplings of various elements lay typically 10% from the measured ones, and within 25% four times in five, though small ones can be far off."}, "notes": ["The gradients are for atoms at rest. Vzz is the tensor's principal value of largest size. A coupling is the size of eQVzz/h, for the isotope's tabulated quadrupole moment Q (Stone, IAEA, INDC(NDS)-0833, 2021). A site's number counts its element's sites in the structure's order.", "The remaining notes are on the crystal's structure and ground state.", "In a wide-gap oxide of Ti, V, Nb, Ta, Mo or W, the gap in r²SCAN is typically 0 to 15% below the measured edge of absorption, by our tests."], "caution": "Some of these results are doubtful; see the notes after them.", "structure": {"cell": {"a": 6.581, "b": 6.876, "c": 10.543, "beta": 91.63}, "sites": [["Sr", "2a", 0, 0, 0], ["Mo", "4e", 0.2517, 0.0454, 0.6647], ["As", "4e", 0.2428, 0.041, 0.3454], ["O", "4e", 0.0477, 0.6198, 0.8405], ["O", "4e", 0.2125, 0.6787, 0.0963], ["O", "4e", 0.2243, 0.185, 0.4728], ["O", "4e", 0.2432, 0.1474, 0.2016], ["O", "4e", 0.2575, 0.5102, 0.3222], ["O", "4e", 0.4615, 0.5899, 0.8603]], "relaxed_in": "r²SCAN", "starting_structure": "a calculated one from the Materials Project"}, "values": {"sites": {"Sr": {"Vzz_1e21_V_per_m2": -5.63, "asymmetry": 0.9, "isotope": "87Sr", "quadrupole_coupling_size_MHz": 41.5, "highest_NQR_line_MHz": 6.45}, "Mo": {"Vzz_1e21_V_per_m2": -8.25, "asymmetry": 0.83, "isotope": "95Mo", "quadrupole_coupling_size_MHz": 4.39, "highest_NQR_line_MHz": 1.19}, "As": {"Vzz_1e21_V_per_m2": -5.4, "asymmetry": 0.96, "Vzz_axis": "at 28° to its shortest bond (to O)", "isotope": "75As", "quadrupole_coupling_size_MHz": 40.6, "highest_NQR_line_MHz": 23.2}, "O1": {"Vzz_1e21_V_per_m2": 12.9, "asymmetry": 0.44, "isotope": "17O", "quadrupole_coupling_size_MHz": 7.98, "highest_NQR_line_MHz": 2.31}, "O2": {"Vzz_1e21_V_per_m2": 6.01, "asymmetry": 0.35, "isotope": "17O", "quadrupole_coupling_size_MHz": 3.72, "highest_NQR_line_MHz": 1.09}, "O3": {"Vzz_1e21_V_per_m2": 13.8, "asymmetry": 0.3, "isotope": "17O", "quadrupole_coupling_size_MHz": 8.53, "highest_NQR_line_MHz": 2.51}, "O4": {"Vzz_1e21_V_per_m2": 13.3, "asymmetry": 0.31, "isotope": "17O", "quadrupole_coupling_size_MHz": 8.26, "highest_NQR_line_MHz": 2.43}, "O5": {"Vzz_1e21_V_per_m2": 4.73, "asymmetry": 0.2, "isotope": "17O", "quadrupole_coupling_size_MHz": 2.93, "highest_NQR_line_MHz": 0.872}, "O6": {"Vzz_1e21_V_per_m2": 13.1, "asymmetry": 0.25, "isotope": "17O", "quadrupole_coupling_size_MHz": 8.13, "highest_NQR_line_MHz": 2.41}}}, "ground_state": {"method": "r²SCAN", "program": "dft", "energy_above_hull_meV_per_atom": 23, "magnetic_order": "none"}, "notes_on_the_results": {"notes": ["By Löwdin's projections, As's p orbital along the axis of Vzz holds 0.66 electrons, and the two across it 0.65 each on average. These counts move charge from anions to cations, so they compare only between sites with like neighbours, and to about 0.03 electron. In our tests an imbalance of under 0.2 electron followed the gradient poorly.", "Where the asymmetry is near 1, Vzz's sign and axis say little."]}, "run_times": {"this_property": ["r²SCAN single point with electric field gradients (34 atoms, 90 k-points): 15 s on 16 vCPUs (AMD EPYC).", "r²SCAN single point (34 atoms, 90 k-points): 25 s on 16 vCPUs (AMD EPYC).", "Together these used 11 vCPU-minutes."]}}